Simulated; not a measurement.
{"step": "Ru(acac)* → Ru* + acac*", "abbreviations": {"acac": "acetylacetonate, C5H7O2"}, "face": "Ru(10-11)", "about": "Part of a network of reactions for the thermal atomic layer deposition of Ru on itself. The slab was cut from the crystal at rev-vdW-DF2's lattice (a = 2.711, c = 4.276 Å), and is 6.5 Å thick, with its lowest 50% of atoms held. In rev-vdW-DF2 its surface energy is 10% above that of the lowest face that was tried, (0001). In rev-vdW-DF2's tests of this slab with Cl, CO and an adatom, a finer k-mesh than the energies' moved an energy of adsorption by up to 0.02 eV (1.0%), a wider cell (where the site was the same) by 0.008 eV (0.4%), and more held layers by 0.09 eV (4.8%), where the percentages are of those energies' mean size.", "method": "Plane-wave PAW DFT in our DFT code. rev-vdW-DF2 made the structures and vibrations, from starts that learned potentials proposed, and r²SCAN+rVV10, optB88-vdW and RPBE are single points on those structures. optB88-vdW is close kin to rev-vdW-DF2, so their agreement shows little, and RPBE has no dispersion, so it binds large fragments too weakly. A star marks what is adsorbed. Each fragment is alone in its cell on a clean face, where a film that grows is crowded and rough. Energies are electronic, with no zero-point energy unless they say so. The slab is Ru56, with its lowest 28 atoms held, in a cell of 0.93 nm² by 25 Å, with a dipole correction. Its k-mesh is 2×2 shifted for structures and 3×3 for energies, which are extrapolated from a Gaussian smearing of 0.2 eV. Each energy had a search for lower electronic states. rev-vdW-DF2's also tested for a magnet, and the other methods have spin only where it found one. Wavenumbers are with the slab held still, so by the reduced mass the stretch of a bond to one of its atoms is too low, by up to about half where that atom is much the lighter. Reactants and products are each at their lowest found, and apart, from runs that aren't among those timed here. Atoms count as bonded within 1.22 times the sum of their covalent radii plus 0.1 Å, and hollows of different stacking aren't told apart.", "search": "The learned potential PET-MAD began 32 scans, and refined the lowest, which it also tried at 24 other places. Another learned potential climbed from 32 copies of the lowest tops. DFT tried 3 of the lowest paths, and a lower one may exist. Moves between sites and conformers are taken to be faster than the step. One calculator jumped between all these structures, which is the likely cause of any warning on its trajectory's energy.", "known_errors": ["Against 15 barriers of small molecules on Ru, Rh, Ir and NiAl, derived from measurements (three are those of functionals that match molecular beams, one of them RPBE), the mean absolute error was 0.41 eV (46% of the mean size) in rev-vdW-DF2, 0.50 (55%) in r²SCAN+rVV10, 0.35 (39%) in optB88-vdW and 0.16 (18%) in RPBE. On average rev-vdW-DF2 put the 7 from the gas 0.56 eV (77%) too low, the 5 splittings on the surface 0.29 eV (31%) too low and the 3 recombinations 0.28 eV (22%) too high. In rev-vdW-DF2, 29 differences between them of over 0.2 eV (0.87 on average) were 58% off, and 86% had the right sign. So rev-vdW-DF2 missed our pass mark (0.2 eV and 25%, with differences under 50% off and 85% right in sign). RPBE met it. Trends between faces are barely tested. No measured case had a halogen, a precursor or a large ligand, or was on Mo or a silicide.", "In all 26 whole reactions that were checked against tabulated enthalpies (of metal halides, carbonyls and RuO₄), all four methods put the way from the gaseous precursor to the film too far uphill, by a mean 1.6 to 1.9 eV a molecule (47% to 57% of the mean size). Their spread doesn't show this error, and how it's shared among the steps is unknown.", "A random 162 steps were searched again on PET-MAD alone, about three times as hard and from another seed. In rev-vdW-DF2 its top was over 0.1 eV lower (about 14% of a typical barrier) in 24, and that much higher in 11. Only 10 of the lower ones were converged saddles that lead to the products, and those were at most 0.5 eV lower.", "As a test of the program alone, VASP made r²SCAN+rVV10 single points on the same structures for 1099 steps of smaller fragments without spin. Its barriers differed from our DFT code's by a mean 0.004 eV (0.6% of their mean size), and by at most 0.03."], "outcome": "The top is a saddle that was converged on DFT's forces, with a negative curvature along its mode. DFT relaxations from its two sides gave the structures before and after it. Those could stop at 0.05 eV/Å, so either may be a shelf and no true minimum.", "top_above_the_reactants_eV": {"rev-vdW-DF2": 0.65, "r²SCAN+rVV10": 0.68, "optB88-vdW": 0.68, "RPBE": 0.87, "range": "0.22 eV, 31% of their mean size (0.03 eV without RPBE)"}, "reaction_energy_eV": {"rev-vdW-DF2": -0.29, "r²SCAN+rVV10": -0.31, "optB88-vdW": -0.17, "RPBE": -0.08, "range": "0.23 eV, 108% of their mean size (0.14 eV without RPBE)", "signs": "agree"}, "rates": {"about": "By transition-state theory, at kT/h over the highest in free energy of the top and the two sides, with no tunnelling, diffusion or count of equivalent paths. Where two fragments meet, a constant is per site, and is to be multiplied by both coverages. The adsorbate's atoms vibrate harmonically on a rigid slab, with imaginary modes and those under 50 cm⁻¹ raised to that, which understates the entropy of what is loosely bound.", "°C": [200, 300, 400], "forward": {"rev-vdW-DF2_zero_point_change_to_the_top_eV": -0.04, "rev-vdW-DF2_prefactor_over_the_top_at_300_°C_per_s": "1.3e+12", "log10_rate_constant_per_s": {"rev-vdW-DF2": [5.6, 6.8, 7.6], "r²SCAN+rVV10": [5.3, 6.5, 7.4], "optB88-vdW": [5.3, 6.5, 7.3], "RPBE": [3.3, 4.8, 5.9], "range": [2.3, 2.0, 1.7], "range_without_RPBE": [0.3, 0.3, 0.3]}}, "backward": {"rev-vdW-DF2_zero_point_change_to_the_top_eV": -0.01, "rev-vdW-DF2_prefactor_over_the_top_at_300_°C_per_s": "1.1e+13", "log10_rate_constant_per_s": {"rev-vdW-DF2": [3.1, 4.9, 6.1], "r²SCAN+rVV10": [2.5, 4.4, 5.7], "optB88-vdW": [4.0, 5.7, 6.8], "RPBE": [3.0, 4.8, 6.1], "range": [1.5, 1.3, 1.1], "range_without_RPBE": [1.5, 1.3, 1.1]}}}, "in_rev-vdW-DF2": {"apart": {"Ru(acac)*": "Ru to 4 Ru; C to 1 Ru (×2); O to 2 Ru", "Ru*": "Ru to 4 Ru", "acac*": "C to 1 Ru (×3); H to 1 Ru; C to 2 Ru; O to 2 Ru (×2)"}, "along_the_path": {"before": {"eV_against_the_top_on_the_structures_mesh": -0.27, "parting_Ru1–O7_Å": 2.27, "bonded": "Ru to 4 Ru; O to 1 Ru; C to 1 Ru (×2); O to 2 Ru"}, "top": {"eV_against_the_top_on_the_structures_mesh": 0.0, "parting_Ru1–O7_Å": 3.27, "bonded": "Ru to 4 Ru; O to 1 Ru; C to 1 Ru (×2); O to 2 Ru"}, "after": {"eV_against_the_top_on_the_structures_mesh": -0.09, "parting_Ru1–O7_Å": 3.58, "bonded": "Ru to 4 Ru; C to 1 Ru (×3); O to 2 Ru (×2)"}}, "at_the_top": {"bonds_to_the_slab_Å": {"Ru1–Ru(s)": [2.44, 2.46, 2.52, 2.53], "O7–Ru(s)": [2.14], "C8–Ru(s)": [2.14], "C10–Ru(s)": [2.2], "O15–Ru(s)": [2.07, 2.14]}, "own_bonds_Å": {"C2–C6": 1.51, "C6–O7": 1.31, "C6–C8": 1.45, "C8–C10": 1.49, "C10–C11": 1.53, "C10–O15": 1.43}, "bader_charge_e": -1.1, "bader_charges_e": {"Ru1": -0.05, "C2": 0.0, "C6": 0.64, "O7": -1.07, "C8": -0.15, "C10": 0.32, "C11": 0.02, "O15": -0.96}, "work_function_eV": {"clean": 5.2, "with_it": 4.2}, "d_band_centre_of_the_bonded_atoms_when_clean_eV": -1.38, "largest_move_of_a_slab_atom_Å": 0.15, "wavenumbers_cm-1": "89i 96 104 118 121 145 174 203 213 218 227 282 304 328 383 448 490 542 566 568 715 795 815 901 960 978 1001 1040 1132 1195 1254 1318 1328 1339 1402 1406 1417 1432 2836 2894 2901 2944 2991 3023 3036", "structure_Å": "Ru1 0.00 0.00 1.50; C2 -4.80 -2.22 2.79; H3 -5.83 -2.05 2.44; H4 -4.77 -1.94 3.86; H5 -4.55 -3.28 2.69; C6 -3.80 -1.37 2.05; O7 -2.61 -1.92 1.91; C8 -3.97 0.04 1.78; H9 -3.09 0.65 2.10; C10 -5.27 0.77 1.79; C11 -6.14 0.75 3.05; H12 -6.58 -0.24 3.24; H13 -6.96 1.47 2.95; H14 -5.53 1.03 3.92; O15 -5.03 2.14 1.46; Ru(s) 1.13 1.29 -0.26; Ru(s) 1.10 -1.45 -0.25; Ru(s) -1.46 1.35 0.09; Ru(s) -1.50 -1.50 0.13; Ru(s) -3.79 -0.10 -0.34; Ru(s) -6.43 -0.08 0.12; Ru(s) -3.78 2.61 -0.21; Ru(s) -6.48 2.65 0.06"}}, "run_times": ["a search for a fragment's poses with the learned potential PET-MAD (71 atoms): 695 s on 16 vCPUs (AMD EPYC).", "a search for a step's saddles with the learned potential PET-MAD (71 atoms): 1,093 s on 16 vCPUs (AMD EPYC).", "rev-vdW-DF2 search for a saddle and its ends in our DFT code, with the learned potential PET-MAD choosing the steps, 2 runs (71 atoms): 576 to 1,590 s each on 16 vCPUs (AMD EPYC, Intel Xeon).", "rev-vdW-DF2 relaxation of a slab in our DFT code (56 atoms): 27 s on 16 vCPUs (AMD EPYC).", "rev-vdW-DF2 single point on a slab in our DFT code, with a search for lower electronic states, 3 runs (56 to 71 atoms): 19 to 476 s each on 16 vCPUs (AMD EPYC).", "r²SCAN+rVV10 single point on a slab in our DFT code, with a search for lower electronic states, 2 runs (56 to 71 atoms): 107 to 263 s each on 16 vCPUs (AMD EPYC).", "optB88-vdW single point on a slab in our DFT code, with a search for lower electronic states, 2 runs (56 to 71 atoms): 49 to 68 s each on 16 vCPUs (AMD EPYC, Intel Xeon).", "RPBE single point on a slab in our DFT code, with a search for lower electronic states, 2 runs (56 to 71 atoms): 29 to 35 s each on 16 vCPUs (AMD EPYC).", "searches for saddles and their ends with a learned potential, and not DFT (71 atoms): 23 s on one shared H100.", "rev-vdW-DF2 force constants of an adsorbate by finite differences in our DFT code, 3 runs (71 atoms): 532 to 1,272 s each on 16 vCPUs (AMD EPYC, Intel Xeon)."]}